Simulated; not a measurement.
{"formula": "Fe3Co2Rh", "space_group": "P4/mmm", "property": "magnetic moments under pressure", "method": {"name": "r²SCAN, from cells of slightly less and more volume with the shape and atoms relaxed, at 0 K", "program": "dft", "known_error": "In our tests of r²SCAN on three strongly magnetic metals, the net moment's fall with pressure was within 12% of the measured one in two of them, but three times too small in YFe₂, and in 29 crystals whose d ln m/d ln V was 1 or more, another meta-GGA found no magnetic order in half, and typically differed by a factor of two in the rest."}, "notes": ["The remaining notes are on the crystal's structure and ground state.", "r²SCAN puts the magnetic metals Cr, Fe and Co too low in energy beside many of their compounds, so one that has been made can seem unstable, most of all where that element is among its competing phases.", "r²SCAN can give a metal moments that are too large, or that the real one lacks, and can choose the wrong order."], "caution": "The crystal's structure or ground state is in some doubt; see the notes after the results.", "values": {"log_moment_slope_with_log_volume": 0.36, "hydrostatic_bulk_modulus_GPa": 203}, "structure": {"cell": {"a": 2.888, "c": 8.715}, "sites": [["Fe", "1a", 0, 0, 0], ["Fe", "2g", 0, 0, 0.3196], ["Co", "2h", 0.5, 0.5, 0.1618], ["Rh", "1d", 0.5, 0.5, 0.5]], "relaxed_in": "r²SCAN", "starting_structure": "a calculated one from the Alexandria database"}, "ground_state": {"method": "r²SCAN", "program": "dft", "energy_above_hull_meV_per_atom": 9, "magnetic_order": "ferromagnetic"}, "notes_on_the_results": {"notes": ["With 2% less and more volume (steps of 0.02 in ln V), and the shape and atoms relaxed, in the same magnetic order, the pressure changes by +4.22 and −3.89 GPa, which is a bulk modulus of 203 GPa. Each 1% of volume changes a by 0.33% and c by 0.34%.", "The integral of the spin density's size, which is 2.57 μB per atom, changes by −0.75% when squeezed and by +0.67% when stretched, so d ln m/d ln V is 0.36. The net moment changes by −0.079 and +0.065 μB per formula unit.", "The remaining notes are on the crystal's structure and ground state.", "The ground state leaves out spin–orbit coupling, which is strong on Rh, and can change or remove the moments, and with them the order and any gap."]}, "run_times": {"this_property": ["r²SCAN relaxation in a fixed cell, 5 runs (6 atoms, 1,152 k-points, spin-polarised): from 9 s (2 steps) to 17 s (3 steps) on 16 vCPUs (Intel Xeon), summing to 61 s."]}}